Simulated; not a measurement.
{"formula": "MnSn5Se6", "space_group": "C2/m", "property": "electric field gradients and quadrupole couplings", "method": {"name": "r²SCAN+rVV10", "program": "dft", "known_error": "In our tests on 74 crystals, none a known magnet or with a U, 83 quadrupole couplings lay typically 10% from the measured ones, but small ones can be far off, and in four salts with nearly degenerate d orbitals Fe's Mössbauer splittings were mostly 1.6 to 3 times too large."}, "notes": ["The gradients are for atoms at rest. Vzz is the tensor's principal value of largest size. A coupling is the size of eQVzz/h, for the isotope's tabulated quadrupole moment Q (Stone, IAEA, INDC(NDS)-0833, 2021). A site's number counts its element's sites in the structure's order.", "Spin–orbit coupling is left out, which can move the gradients at and beside Sn. In our tests it moved some heavy elements' by next to nothing, and Bi's in Bi₂Se₃ by over half.", "The gradients are those of the magnetic state, whose order, uneven filling of the orbitals or slight distortion can give a site a gradient or an asymmetry that the structure's symmetry forbids. Where it makes a site's atoms differ, the largest is given. An NQR line leaves out the hyperfine field of that order, which would split it.", "The remaining notes are on the crystal's structure and ground state.", "r²SCAN+rVV10 can choose the wrong magnetic order, or give one to a crystal that really has none."], "caution": "The crystal's structure or ground state is in some doubt; see the notes after the results.", "structure": {"cell": {"a": 7.26, "b": 12.461, "c": 7.258, "beta": 109.3}, "sites": [["Mn", "2a", 0, 0, 0], ["Sn", "2d", 0, 0.5, 0.5], ["Sn", "4g", 0, 0.3294, 0], ["Sn", "4h", 0, 0.1628, 0.5], ["Se", "4i", 0.2331, 0, 0.7523], ["Se", "8j", 0.2316, 0.1549, 0.2314]], "relaxed_in": "r²SCAN+rVV10", "starting_structure": "a calculated one from the Alexandria database"}, "values": {"sites": {"Mn": {"Vzz_1e21_V_per_m2": 2.12, "asymmetry": 0.01, "Vzz_axis": "towards a neighbouring Se", "isotope": "55Mn", "quadrupole_coupling_size_MHz": 16.9, "highest_NQR_line_MHz": 5.08}, "Sn1": {"Vzz_1e21_V_per_m2": 4.75, "asymmetry": 0.34}, "Sn2": {"Vzz_1e21_V_per_m2": 0.59, "asymmetry": 0.69}, "Sn3": {"Vzz_1e21_V_per_m2": 2.09, "asymmetry": 0.37}, "Se1": {"Vzz_1e21_V_per_m2": -5.55, "asymmetry": 0.01}, "Se2": {"Vzz_1e21_V_per_m2": -6.55, "asymmetry": 0.29}}}, "ground_state": {"method": "r²SCAN+rVV10", "program": "dft", "energy_above_hull_meV_per_atom": 61, "magnetic_order": "antiferromagnetic"}, "notes_on_the_results": {"notes": ["By Löwdin's projections, Mn's d orbitals hold 5.35 electrons, and dxy + dx²−y² − (dxz + dyz)/2 − dz² is +0.02, with z along the axis of Vzz. These counts move charge from anions to cations, so they compare only between sites with like neighbours, and to about 0.03 electron. A positive imbalance makes Vzz more positive, but uneven p orbitals, which aren't counted, often outweigh it.", "The remaining notes are on the crystal's structure and ground state.", "Calculated moments can open a gap as narrow as this crystal's in one that is really a metal, as r²SCAN's do in TaSe₂, though a real gap may also be wider."]}, "run_times": {"this_property": ["r²SCAN+rVV10 single point with electric field gradients (24 atoms, 144 k-points, spin-polarised): 73 s on 16 vCPUs (AMD EPYC).", "r²SCAN+rVV10 single point (24 atoms, 144 k-points, spin-polarised): 1.9 min on 16 vCPUs (AMD EPYC).", "Together these used 50 vCPU-minutes."]}}